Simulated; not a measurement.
{"formula": "SnP2S6", "space_group": "R3", "property": "lattice thermal conductivity", "of": {"temperature_K": 300}, "method": {"name": "the phonons' Boltzmann equation with three-phonon, four-phonon and isotope scattering, and wave-like tunnelling between branches, on forces from r²SCAN+rVV10", "program": "The DFT code, phono3py 4.13 and FourPhonon 1.3, with our own scripts for the force constants", "known_error": "In our test of r²SCAN+rVV10 near 300 K on 14 crystals of layers or chains, and none of molecules, it was typically a factor of 1.4 from the measured value, and mostly too high."}, "notes": ["The crystal is taken as perfectly ordered, and any mixing of its elements on one kind of site, as in a solid solution, would usually lower the conductivity, and greatly if their masses differ widely.", "The conductivity is a mean over directions, for the perfect lattice as it is at 0 K, whether or not that survives to this temperature.", "The force constants were fitted to the forces in 158 randomly displaced supercells, with Born charges found by perturbation theory with r²SCAN.", "Across weak bonds the value is the least sure: in three layered crystals, other random supercells moved it by 11 to 24%, and the ratio of the best direction to the worst by up to 37%.", "The strongest bonds set the cubic forces' share, which says little of a loosely held atom.", "The carriers' medians are weighted by the heat that each mode carries, and that of the free path needn't be the product of the other two. These medians follow whichever modes still carry the heat, so more scattering can raise them.", "The carriers' speed along a direction is only its part that way, and the figures that name no direction are of the mean.", "Branches are counted from the lowest at each wavevector.", "The phonons' mesh has 1,089 wavevectors, and a listed mode's share of the heat is that of all its equivalent wavevectors together. The modes nearest Γ also stand for the longer waves that the mesh misses, so their shares, and those of the lowest frequencies, depend on the mesh.", "Tunnelling between branches is in the conductivity, and is left out of the shares of the heat and of the medians.", "The grains' walls are taken to scatter every phonon. The values by axis within one grain include tunnelling.", "An element's sites are numbered in the order in which the structure lists them.", "Wavevectors q are in the reciprocal axes of the conventional cell.", "The values leave out spin–orbit coupling.", "The remaining notes are on the crystal's structure and ground state.", "The gap in r²SCAN+rVV10 is typically 20 to 30% too narrow, by our tests."], "values": {"conductivity_W_per_m_K": 5.5, "conductivity_by_axis_W_per_m_K": {"a": 7.5, "b": 7.5, "c": 1.5}, "isotopically_pure_conductivity_W_per_m_K": 5.6, "conductivity_in_100_nm_grains_W_per_m_K": 3.0, "conductivity_by_axis_within_one_100_nm_grain_W_per_m_K": {"a": 4.1, "b": 4.1, "c": 0.82}, "frequency_below_which_heat_is_carried_in_100_nm_grains_cm-1": {"50%": 53, "90%": 95}, "percent_of_heat_by_the_lowest_three_branches_in_100_nm_grains": 90, "lattice_thermal_diffusivity_mm2_per_s": 3.6, "isochoric_heat_capacity_MJ_per_m3_K": 1.55, "heat_carriers": {"median_free_path_nm": 76, "median_speed_km_per_s": 2.8, "median_lifetime_ps": 23, "percent_of_heat_capacity_that_carries_half_the_heat": 0.86}, "heat_carriers_along_the_best_direction": {"median_speed_km_per_s": 2.3, "median_lifetime_ps": 23, "percent_of_heat_capacity_that_carries_half_the_heat": 0.55}, "heat_carriers_along_the_worst_direction": {"median_speed_km_per_s": 1.7, "median_lifetime_ps": 37, "percent_of_heat_capacity_that_carries_half_the_heat": 0.18}, "frequency_below_which_heat_is_carried_cm-1": {"50%": 41, "90%": 82}, "percent_of_heat_by_frequency_cm-1": {"0 to 20": 10, "20 to 30": 8, "30 to 40": 32, "40 to 50": 8, "50 to 60": 17, "60 to 70": 6, "70 to 80": 8, "80 to 90": 6, "90 to 100": 2, "over 100": 4}, "percent_of_heat_by_branch": {"1": 22, "2": 27, "3": 45, "4": 2, "5": 1, "6": 1, "7 to 27": 3}, "modes_that_carry_the_most_heat": [{"branch": 3, "at": "q = (1/11, 0, 0)", "equivalent_wavevectors": 6, "frequency_cm-1": 31, "speed_km_per_s": 5.2, "lifetime_ps": 77, "percent_of_heat": 7.6}, {"branch": 3, "at": "q = (1/11, 0, 1/3)", "equivalent_wavevectors": 6, "frequency_cm-1": 32, "speed_km_per_s": 4.9, "lifetime_ps": 60, "percent_of_heat": 4.7}, {"branch": 3, "at": "q = (0, 1/11, 1/3)", "equivalent_wavevectors": 6, "frequency_cm-1": 32, "speed_km_per_s": 4.9, "lifetime_ps": 55, "percent_of_heat": 4.3}, {"branch": 2, "at": "q = (1/11, 0, 0)", "equivalent_wavevectors": 6, "frequency_cm-1": 19, "speed_km_per_s": 3.1, "lifetime_ps": 110, "percent_of_heat": 4.2}, {"branch": 3, "at": "q = (1/11, 1/11, 0)", "equivalent_wavevectors": 6, "frequency_cm-1": 52, "speed_km_per_s": 4.6, "lifetime_ps": 29, "percent_of_heat": 1.7}, {"branch": 3, "at": "q = (1/11, 1/11, 1/3)", "equivalent_wavevectors": 6, "frequency_cm-1": 51, "speed_km_per_s": 4.5, "lifetime_ps": 29, "percent_of_heat": 1.6}, {"branch": 2, "at": "q = (1/11, 0, 1/3)", "equivalent_wavevectors": 6, "frequency_cm-1": 21, "speed_km_per_s": 2.7, "lifetime_ps": 60, "percent_of_heat": 1.5}, {"branch": 2, "at": "q = (0, 1/11, 1/3)", "equivalent_wavevectors": 6, "frequency_cm-1": 21, "speed_km_per_s": 2.5, "lifetime_ps": 65, "percent_of_heat": 1.4}], "heat_capacity_weighted_anharmonic_linewidth_percent_of_frequency": 1.2, "cubic_forces_at_classical_thermal_displacements_percent_of_harmonic": 16, "four_phonon_percent_of_heat_carrying_phonons_scattering": 7, "tunnelling_percent_of_conductivity": 1}, "structure": {"cell": {"a": 6.017, "c": 19.484}, "sites": [["Sn", "3a", 0, 0, 0], ["P", "3a", 0, 0, 0.2757], ["P", "3a", 0, 0, 0.3896], ["S", "9b", 0.0122, 0.3393, 0.0845], ["S", "9b", 0.0132, 0.676, 0.9148]], "relaxed_in": "r²SCAN+rVV10", "starting_structure": "a calculated one from the Materials Project"}, "ground_state": {"method": "r²SCAN+rVV10", "program": "dft", "energy_above_hull_meV_per_atom": 0, "magnetic_order": "none"}, "notes_on_the_results": {"notes": ["The conductivity would be 8% higher without four-phonon scattering, and 3% lower in the relaxation-time approximation.", "Our own correction for the longest sound waves, which phono3py's mesh samples poorly, gives 12% of the conductivity.", "By the fitted force constants, the lowest optical mode at Γ is 96 cm⁻¹, with 89% of its kinetic energy on S (45% on S2 and 44% on S1); and the lowest mode of the waves that double the cell, at q = (0, 0, 3/2), is 27 cm⁻¹, moving the atoms mostly perpendicular to c, with 48% of its kinetic energy on S (24% on S1 and 24% on S2), 36% on Sn and 16% on P. Under 40 cm⁻¹ the fit can be off by tens of cm⁻¹, and can hide a weak instability. A mode can be low because its atoms are heavy, so these shares needn't show which atom is held most loosely.", "A separate calculation of its harmonic spectrum, by frozen waves, found no imaginary mode at its own wavevectors."]}, "run_times": {"this_property": ["Drawing of randomly displaced supercells: 2 s on 4 vCPUs (Intel Xeon).", "r²SCAN+rVV10 single point, 161 runs: from 9 s (27 atoms, 12 k-points) to 1.7 min (45 atoms, 12 k-points) on 4 vCPUs, summing to 57 min.", "r²SCAN+rVV10 single point (45 atoms, 18 k-points): 3 s on one H100 GPU.", "r²SCAN DFPT permittivity and Born charges with their ground state (9 atoms, 81 k-points, further k-points of its own for the field's response): 18 s on 4 vCPUs (AMD EPYC 9R45).", "phono3py and FourPhonon, phonon Boltzmann transport with three-phonon scattering and randomly sampled four-phonon processes, after a fit of force constants to given forces (9 atoms, 1,089 three-phonon q-points): 3.1 min on 16 vCPUs (Intel Xeon).", "Together these used 4.7 vCPU-hours and 3 s of an H100."]}}